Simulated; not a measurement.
{"formula": "BaSr4H10", "space_group": "R-3m", "property": "band gap", "method": {"name": "HSE06, without phonons or spin–orbit coupling, but for the values that name the coupling", "program": "dft", "known_error": "In our tests on 150 semiconductors to which it gave 1 to 4 eV, HSE06 missed the measured gap by 0.3 eV on average, and was up to about 1 eV too narrow in ionic ones."}, "notes": ["Coordinates of k are in the reciprocal axes of the conventional cell."], "values": {"band_gap_eV": 1.78, "gap_type": "indirect", "valence_top_at": "Γ", "conduction_bottom_at": "zone-boundary point k = (0, 0.5, 1)", "least_direct_gap_eV": 3.33, "least_direct_gap_at": "zone-boundary point k = (0, 0.5, 1)", "band_gap_with_spin_orbit_eV": 1.78}, "structure": {"cell": {"a": 4.212, "c": 51.565}, "sites": [["Ba", "3a", 0, 0, 0], ["Sr", "6c", 0, 0, 0.1992], ["Sr", "6c", 0, 0, 0.4025], ["H", "6c", 0, 0, 0.0531], ["H", "6c", 0, 0, 0.1501], ["H", "6c", 0, 0, 0.2482], ["H", "6c", 0, 0, 0.3533], ["H", "6c", 0, 0, 0.4516]], "relaxed_in": "r²SCAN", "starting_structure": "a calculated one from the Alexandria database"}, "ground_state": {"method": "r²SCAN", "program": "dft", "energy_above_hull_meV_per_atom": 39, "band_gap_eV": 1.21, "magnetic_order": "none"}, "notes_on_the_results": {"notes": ["Spin–orbit coupling doesn't change the gap in r²SCAN on this structure, and so is taken not to change HSE06's."]}, "run_times": {"this_property": ["HSE06 single point with band energies (15 atoms, 100 k-points, bands at 2 k-points): 28 s on 16 vCPUs (Intel Xeon).", "r²SCAN+SOC single point with band energies (15 atoms, 49 k-points, with a search for the band edges over many further k-points): 6 s on 16 vCPUs (Intel Xeon).", "Together these used 9.1 vCPU-minutes.", "Of these, the runs added for a study of the band edges with spin–orbit coupling (methods run: r²SCAN+SOC) used 96 vCPU-seconds.", "A calculation may also rest on runs that weren't added for it."]}}